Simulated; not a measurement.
{"formula": "Ti2Pd3Cu2", "space_group": "C2/m", "property": "Bader charges", "method": {"name": "r²SCAN, with Bader's analysis of the density", "program": "our DFT code", "known_error": "In our tests on over 100 crystals, our DFT code's and VASP's mean charges of an element differed by 0.01 e in the median, and by about 0.3 e at most, in perchlorates, where our DFT code's match a calculation with all the electrons."}, "notes": ["Sites are numbered by element in the order of the structure's list, and are given only where an element's atoms differ by 0.05 e or more.", "A Bader charge is not an oxidation state: in a salt it's usually smaller, and in an alloy it also counts how the atoms share the space.", "Our own script averages the atoms' charges, and gives any maximum of the density on a bond between two like atoms of a non-metal or metalloid to those atoms.", "Electrons between the atoms, as in an electride, count as an atom's unless the density has a maximum there."], "values": {"mean_charges_e": {"Ti": 1.46, "Pd": -0.69, "Cu": -0.43}, "charges_of_unlike_sites_e": {"Pd1": -0.63, "Pd2": -0.72}, "mean_basin_volumes_Å3": {"Ti": 9.9, "Pd": 17.0, "Cu": 14.0}}, "structure": {"cell": {"a": 8.727, "b": 3.736, "c": 6.082, "beta": 95.02}, "sites": [["Ti", "4i", 0.4202, 0, 0.2742], ["Pd", "2a", 0, 0, 0], ["Pd", "4i", 0.2882, 0, 0.8377], ["Cu", "4i", 0.1363, 0, 0.4337]], "relaxed_in": "r²SCAN", "starting_structure": "a calculated one from the Alexandria database"}, "ground_state": {"method": "r²SCAN", "program": "our DFT code", "energy_above_hull_meV_per_atom": 50, "magnetic_order": "none"}, "run_times": {"this_property": ["Our DFT code, r²SCAN single point with Bader charges (7 atoms, 960 k-points): 15 s on 16 vCPUs (AMD EPYC)."]}}